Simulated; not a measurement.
{"formula": "Sc9Sn3N2", "space_group": "P-3m1", "property": "Mössbauer parameters", "of": {"nucleus": "119Sn"}, "method": {"name": "r²SCAN", "program": "dft", "known_error": "In our tests its isomer shifts missed 27 measured ones by 0.12 mm/s on average, and its splittings were typically a quarter off, and too large for tin(II)."}, "notes": ["The parameters are for atoms at rest. Velocities are for the γ ray of 23.87 keV. The splitting has the sign of eQVzz, for the excited level's tabulated quadrupole moment Q of −132 mb (Stone, IAEA, INDC(NDS)-0833, 2021). A site's number counts its element's sites in the structure's order.", "The hyperfine field rests on the calculated magnetic order, leaves out its orbital and dipolar parts, and isn't given as a value. At Sb in Pd₂MnSb it was 15% too large (Phys. Rev. C 13, OSTI 7362589).", "The isomer shift is against CaSnO₃ or SnO₂, from the density at the nucleus by a straight line that is fitted to the measured shifts of 27 sites. How well it ranks similar crystals hasn't been tested.", "Spin–orbit coupling is left out, which can move the gradients at and beside Sn. In our tests it moved some heavy elements' by next to nothing, and Bi's in Bi₂Se₃ by over half.", "The gradients are those of the magnetic state, whose order, uneven filling of the orbitals or slight distortion can give a site a gradient or an asymmetry that the structure's symmetry forbids."], "caution": "The crystal's structure or ground state is in some doubt; see the notes after the results.", "structure": {"cell": {"a": 6.325, "c": 7.749}, "sites": [["Sc", "3e", 0.5, 0, 0], ["Sc", "6i", 0.1679, 0.8321, 0.3299], ["Sn", "1a", 0, 0, 0], ["Sn", "2d", "1/3", "2/3", 0.6636], ["N", "2d", "1/3", "2/3", 0.1621]], "relaxed_in": "r²SCAN", "starting_structure": "a calculated one from the Alexandria database"}, "values": {"sites": {"Sn1": {"isomer_shift_mm_per_s": 1.56, "quadrupole_splitting_mm_per_s": -0.05, "Vzz_1e21_V_per_m2": 0.64, "asymmetry": 0, "Vzz_axis": "along c", "contact_hyperfine_field_T": null}, "Sn2": {"isomer_shift_mm_per_s": 1.57, "quadrupole_splitting_mm_per_s": 0.03, "Vzz_1e21_V_per_m2": -0.37, "asymmetry": 0, "Vzz_axis": "along c", "contact_hyperfine_field_T": null}}, "mean_isomer_shift_mm_per_s": 1.57}, "ground_state": {"method": "r²SCAN", "program": "dft", "energy_above_hull_meV_per_atom": 17, "magnetic_order": "ferromagnetic", "kind_of_order_is_decided_in_this_method": false}, "notes_on_the_results": {"notes": ["At Sn1 the calculation gives a contact hyperfine field of −16.7 T, counted as positive along the crystal's net spin moment.", "At Sn2 the calculation gives a contact hyperfine field of −18.0 T, counted as positive along the crystal's net spin moment.", "By Löwdin's projections, Sn1's valence shell holds 1.39 s and 3.53 p electrons, of which the p orbital along the axis of Vzz holds 1.17 electrons, and the two across it 1.18 each on average; Sn2's valence shell holds 1.39 s and 3.53 p electrons, of which the p orbital along the axis of Vzz holds 1.18 electrons, and the two across it 1.18 each on average. These counts move charge from anions to cations, so they compare only between sites with like neighbours, and to about 0.03 electron. In our tests an imbalance of under 0.2 electron followed the gradient poorly. In a few test crystals an s electron was worth about +3.6 mm/s of shift, and a p electron −0.4.", "The remaining notes are on the crystal's structure and ground state.", "The magnetic order is undecided, since the lowest states are too close to rank with confidence. DFT often gives a metal weak moments that the real one lacks, so this one's may not be real."]}, "run_times": {"this_property": ["r²SCAN single point with electric field gradients, 2 runs (14 atoms, spin-polarised): 29 s (448 k-points) and 43 s (900 k-points) on 16 vCPUs (AMD EPYC).", "r²SCAN single point (14 atoms, 486 k-points, spin-polarised): 39 s on 16 vCPUs (AMD EPYC).", "Together these used 30 vCPU-minutes."]}}